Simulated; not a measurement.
{"formula": "RbKCoCl4", "space_group": "P2_1/m", "property": "effective masses", "method": {"name": "r²SCAN+U+rVV10 without spin–orbit coupling or phonons, as the bare bands' conductivity masses, averaged over each edge's carriers at 300 K", "program": "The DFT code and BoltzTraP2 26.3.1"}, "notes": ["A carrier's mass is the harmonic mean over directions.", "The distance to the next band is the least at one k-point, among the states within 0.1 eV of the edge.", "The masses are averaged over magnetic domains.", "The moments are held in their order, which a real crystal may have lost at 300 K. Another order, even of nearly the same energy, can halve or double a heavy mass.", "Values are capped at 50 mₑ. A heavier mass is only rough, and the interpolation's noise can make it far too light.", "These masses can depend strongly on the U, and with the same U two codes differed by a quarter in one of our tests. Real carriers in such a crystal may hop as small polarons, which are left out.", "The remaining notes are on the crystal's structure and ground state.", "In our tests on five chlorides and bromides, the gap in r²SCAN with a U was up to 1.5 eV too narrow.", "r²SCAN+U+rVV10 can choose the wrong magnetic order, or give one to a crystal that really has none."], "caution": "Some of these results are doubtful; see the notes after them.", "structure": {"cell": {"a": 6.708, "b": 6.968, "c": 9.116, "beta": 110.07}, "sites": [["Rb", "2e", 0.1999, 0.25, 0.4182], ["K", "2e", 0.2974, 0.25, 0.9606], ["Co", "2e", 0.7067, 0.25, 0.7932], ["Cl", "2e", 0.8843, 0.25, 0.0553], ["Cl", "2e", 0.9189, 0.25, 0.6469], ["Cl", "4f", 0.5165, 0.4953, 0.2639]], "relaxed_in": "r²SCAN+U+rVV10 (U = 2.3 eV on Co)", "starting_structure": "a calculated one from the Alexandria database"}, "values": {"electron_mass_mₑ": "over 50", "electron_masses_by_direction_mₑ": {"at 13° from c": 25, "along b": "over 50", "at 13° from the normal to the bc plane": "over 50"}, "electron_density_of_states_mass_mₑ": 15, "effective_density_of_conduction_states_at_300_K_per_cm3": 1.5e+21, "distance_to_the_next_conduction_band_of_its_spin_eV": 0.0, "hole_mass_mₑ": 11, "hole_masses_by_direction_mₑ": {"along b": 4.6, "at 15° from [10−1]": 26, "at 3° from [101]": 33}, "hole_density_of_states_mass_mₑ": 10, "effective_density_of_valence_states_at_300_K_per_cm3": 8.3e+20, "distance_to_the_next_valence_band_of_its_spin_eV": 0.0}, "ground_state": {"method": "r²SCAN+U+rVV10", "program": "dft", "energy_above_hull_meV_per_atom": 4, "magnetic_order": "antiferromagnetic"}, "notes_on_the_results": {"notes": ["Electrons: 25.1 mₑ at 13° from c, 130 along b and 200 at 13° from the normal to the bc plane, with a harmonic mean of 57. Their density-of-states mass, with all bands and valleys, is 15.2 mₑ. At the edge's own wavevector, the next band of its spin lies 0.07 eV higher. Among the states within 0.1 eV of the edge, that vertical distance falls to zero.", "The magnetic cell is twice as large as the crystal's primitive cell. That folds the bands, so the next band can be the same one, brought from another wavevector."], "on_the_method": {"known_error": "We have no test on magnets or on bands as narrow as its electrons' and holes', whose masses depend strongly on the functional and the U, and whose real carriers often hop as small polarons."}}, "run_times": {"this_property": ["r²SCAN+U+rVV10 single point with band energies, 7 runs (28 atoms, 48 k-points, spin-polarised): from 67 s (bands at 38 k-points) to 4.2 min (bands at 160 k-points) on 16 vCPUs, summing to 16 min.", "BoltzTraP2, band interpolation and Boltzmann transport (28 atoms, 26 bands, 318 irreducible k-points): 5 s on 4 vCPUs (AMD EPYC).", "Together these used 4.3 vCPU-hours."]}}